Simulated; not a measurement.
{"formula": "GaNb4S8", "space_group": "F-43m", "property": "the paramagnet's gap, local moments and mass enhancement, from its d electrons' repulsion", "method": {"name": "DFT+DMFT, starting from the crystal as relaxed in r²SCAN", "program": "w2dynamics 1.1.5; Quantum ESPRESSO 7.5; TRIQS 4.0.2", "settings": {"double_counting": "fixed", "kelvin": 600, "anion_u": true}, "run_in": "r²SCAN+DMFT at 600 K with a fixed double counting", "by_quantity": ["band gap, Sommerfeld coefficient: r²SCAN+DMFT at 600 K with a fixed double counting, paramagnetic"], "in_general": "Dynamical mean-field theory solves open d shells' density–density repulsion by quantum Monte Carlo, without magnetic order, spin–orbit coupling or correlations between atoms. It starts from DFT, with a fixed U lowering anions' p levels. U is from linear response (±0.5 eV), and J 70% of the atom's. Gaps are mostly within 1 eV of measurement (Fe₂O₃'s is nearly doubled), γ within about threefold. Some Mott insulators stay metallic. Its bands are r²SCAN's, or PBEsol's if that loop fails, lets a d count run away or loses a high spin. In our tests, whose pseudopotentials kept their model core charges, its gaps on r²SCAN's and PBEsol's bands differed by up to about 0.8 eV, either way. On r²SCAN's bands with those pseudopotentials, over a third of the high-spin oxides of Mn, Fe and Co didn't settle, and so got no values. On PBEsol's, the fluoride MnF₂'s gap is 2 to 4 eV too narrow. Quantum ESPRESSO gives the bands and U. TRIQS gives the orbitals and lattice sums, and w2dynamics the Monte Carlo, which TRIQS repeats. Our own scripts run the loop, fit the self-energy, and derive gaps, masses and γ.", "caveats": ["Peaks that lie over 1 eV away are rough, and may merge.", "A broad band may give none, though it holds many states. A lasting moment is the square root of the spin's correlation over an imaginary time of ħ/2kT.", "Hund's coupling, the double counting and the use of a U on anions were chosen here to suit measured gaps, masses and heat capacities, perhaps including this crystal's."]}, "structure": {"cell": {"a": 10.033}, "sites": [["Ga", "4a", 0, 0, 0], ["Nb", "16e", 0.3949, 0.3949, 0.3949], ["S", "16e", 0.1324, 0.1324, 0.1324], ["S", "16e", 0.6318, 0.6318, 0.6318]], "relaxed_in": "r²SCAN", "starting_structure": "a measured one from the Crystallography Open Database"}, "values": {"paramagnet's_state_by_DMFT_(insulator_semimetal_bad_metal_damped_metal_or_Fermi_liquid)": "Fermi liquid", "paramagnet's_gap_by_DMFT_in_eV": 0, "magnetic_ions'_share_of_the_states_at_the_poorer_edge_of_the_gap_by_DMFT_taken_as_0_if_there_is_no_gap_or_a_wide_band_sets_it_in_%": 0, "mass_enhancement_by_DMFT": 1.2, "electronic_heat_capacity_coefficient_γ_by_DMFT_per_formula_unit_in_mJ/(mol_K²)": 18.2, "paramagnet's_largest_lasting_local_moment_along_one_axis_by_DMFT_in_μB": 0.2, "largest_instantaneous_local_moment_along_one_axis_by_DMFT_in_μB": 1.66}, "notes_on_the_results": {"notes": ["DFT+DMFT of the paramagnet at 600 K, by w2dynamics and TRIQS on Quantum ESPRESSO's r²SCAN bands without spin (with a GGA's pseudopotentials, remade without their model core charges). The p levels are lowered by a fixed U, from linear response in other compounds: 3 eV on S. The d shells have U from linear response in PBEsol and J at 70% of the free atom's: 2.9 and 0.48 eV for Nb. The double counting is fixed at the bands' own d counts, which holds the shells near those, in place of the density's feedback.", "The paramagnet has no gap. Within a few kT of the Fermi level it has 0.51 states per eV per atom, against 0.52 in the bands. Its quasiparticles are 1.15 times as heavy as band electrons. Without that mass, but shifted by the self-energy and interpolated onto a finer mesh, their bands would have 0.52 states per eV per atom over about 0.1 eV at the Fermi level, or 6.7 per formula unit. With the mass, that gives a γ of 18.2 mJ/(mol K²) per formula unit, or 1.4 per atom, to which phonons would add. Those shifted bands' states are 85% Nb d, and the mass is the mean over them of each orbital's own, which is 1 − Im Σ/ω at the first Matsubara frequency, with 1 for the rest. With neither the mass nor the shift, the same sum gives 6.7 states per eV per formula unit, and a γ of 15.9. The quasiparticles are long-lived, with no lasting moment of over 1.0 μB, so it is a Fermi liquid. Their scattering rate, as a half-width, is 0.1 kT.", "Nb's d shell holds 3.69 electrons with its share of the bonds (3.73 in the bands), and that number fluctuates by ±1.12. Electrons in each orbital, lowest level first, with its mass enhancement: t₂g 0.87 (1.18) × 2; t₂g 0.78 (1.17); eg 0.59 (1.07) × 2.", "Nb's moment is 1.66 μB at any instant, as a root mean square along one axis, and 0.18 μB of that lasts rather than being screened. Independent electrons with these occupations would have 1.51 μB at any instant. Its d states peak at about −3.8, −0.6, +0.2 and +2.4 eV from the Fermi level. Peaks that lie over 1 eV away are rough, and may merge. A broad band may give none, though it holds many states. A lasting moment is the square root of the spin's correlation over an imaginary time of ħ/2kT. In a Fermi liquid it shrinks on cooling, and under about 0.15 μB it can't be told from zero."]}, "run_times": {"this_calculation": ["Quantum ESPRESSO, DFPT@PBEsol linear-response Hubbard U with its ground state (13 atoms, 1 perturbed atom, coarse k- and q-meshes): 45 s on 16 vCPUs (Intel Xeon)."]}}